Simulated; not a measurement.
{"formula": "RbCuO", "space_group": "I4/mmm", "property": "lattice thermal conductivity", "of": {"temperature_K": 600}, "method": {"name": "the phonons' Boltzmann equation with three-phonon, four-phonon and isotope scattering, and wave-like tunnelling between branches, on forces from r²SCAN", "program": "The DFT code, phono3py 4.13 and FourPhonon 1.3, with our own scripts for the force constants", "known_error": "In our tests near 300 K, some in PBEsol, crystals that were too anharmonic for this method or had imaginary modes came out at 0.3 to 4 times the measured value."}, "notes": ["Wavevectors q are in the reciprocal axes of the conventional cell.", "The remaining notes are on the crystal's structure and ground state.", "r²SCAN puts Cu's and Ag's filled d levels too high, so such a compound's gap is typically 0.8 to 1.5 eV too narrow, and can close."], "caution": "Some of these results are doubtful; see the notes after them.", "structure": {"cell": {"a": 9.477, "c": 5.822}, "sites": [["Rb", "8i", 0.3047, 0, 0], ["Cu", "8h", 0.3645, 0.3645, 0], ["O", "8j", 0.2286, 0.5, 0]], "relaxed_in": "r²SCAN", "starting_structure": "a measured one from the Crystallography Open Database"}, "values": {"conductivity_W_per_m_K": null}, "ground_state": {"method": "r²SCAN", "program": "dft", "energy_above_hull_meV_per_atom": 0, "magnetic_order": "none"}, "notes_on_the_results": {"notes": ["The conductivity isn't settled, since in displacements as large as thermal motion's at 600 K the cubic forces are 36.1% of the harmonic ones, and we trust force constants of the lattice at rest only up to 30%. The fitted force constants give no imaginary phonon.", "Its phonons' widths are on average 9.7% of their frequencies, where we trust this perturbation theory only up to 8%. Without four-phonon scattering, whose calculated rates are unsure once they are so high, the mean width would be 5.8%. The solution itself came to 1.04 W/(m K), as a mean over directions. That and the figures below may be far off, and count as no values. In our tests, crystals that were too anharmonic mostly came out at 0.4 to 0.9 times their measured conductivities, but CuI at 4 times. The force constants were fitted to the forces in 76 randomly displaced supercells, with Born charges found by perturbation theory with r²SCAN.", "By direction, the solution came to 1.07 W/(m K) in the plane of a and b, and 1.00 along c.", "The heat capacity is 1.83 MJ/(m³ K). In displacements as large as classical thermal motion's, the cubic forces are 36% of the harmonic ones. The strongest bonds set that figure, which says little of a loosely held atom. Over all the modes, most of which carry little heat, the phonons' widths are on average 9.7% of their frequencies, and would be 5.8% without four-phonon scattering. Four-phonon collisions make 18% of the scattering of those that carry the heat.", "Half of the heat is carried by phonons below 34 cm⁻¹, and nine tenths below 74, in a spectrum that reaches 634 and whose widest gap runs from 293 to 522. Half is carried by free paths of over 8.3 nm, in modes that hold 1.3% of the heat capacity. Half is carried by phonons that are faster than 1.6 km/s, and half by those that live longer than 4.5 ps. These medians follow whichever modes still carry the heat, so more scattering can raise them.", "By frequency, in steps of 10 cm⁻¹ from zero, the shares of the heat are 9, 14, 18, 17, 14, 9, 7, 4, 3 and 2%, with 4% above 100. By branch, counted from the lowest at each wavevector, the first 6 carry 31, 25, 20, 5, 4 and 3%, and the other 30 together 12%.", "These are the 8 modes with the largest shares of the heat on this mesh of 882 wavevectors, each with its number of equivalent wavevectors, its frequency, speed and lifetime, and their joint share: branch 1 at q = (1/7, 0, 0), ×4, 6 cm⁻¹, 1.3 km/s, 160 ps, 3.8%; branch 3 at q = (1/7, 0, 0), ×4, 18 cm⁻¹, 3.4 km/s, 17 ps, 2.8%; branch 3 at q = (1/7, 0, 1/9), ×8, 26 cm⁻¹, 3.3 km/s, 8.2 ps, 2.7%; branch 1 at q = (0, 0, 1/9), ×2, 8 cm⁻¹, 1.3 km/s, 110 ps, 1.9%; branch 2 at q = (0, 0, 1/9), ×2, 8 cm⁻¹, 1.3 km/s, 110 ps, 1.9%; branch 1 at q = (1/7, 0, 1/9), ×8, 14 cm⁻¹, 1.9 km/s, 18 ps, 1.9%; branch 1 at q = (1/7, 1/7, 0), ×4, 9 cm⁻¹, 1.3 km/s, 84 ps, 1.8%; branch 3 at q = (1/7, 1/7, 1/9), ×8, 31 cm⁻¹, 3.1 km/s, 7.1 ps, 1.8%. The modes nearest Γ also stand for the longer waves that the mesh misses, so their shares, and those of the lowest frequencies, depend on the mesh. The four-phonon rates are sampled at random, so the lifetime and share of a mode that is scattered mostly that way can be far off.", "It would be 19% higher without four-phonon scattering, the same with one isotope of each element, and the same by relaxation times. Tunnelling between modes gives 23% of it, or 0.24 W/(m K), which is left out of the shares of the heat above. Our own correction for the longest sound waves, which phono3py's mesh samples poorly, gives 8% of the conductivity. In grains of 100 nm, whose walls scatter every phonon, it is 0.91 W/(m K), or 88% as much. That includes 0.24 W/(m K) of tunnelling, which was calculated again with the walls' scattering added to the modes' widths. Of the heat in those grains, tunnelling aside, half is carried below 40 cm⁻¹ and nine tenths below 80, and the lowest three branches carry 72%. With tunnelling, the conductivity within such a grain is 0.93 W/(m K) along a, 0.93 along b and 0.86 along c. Tunnelling isn't calculated again for the mean values without four-phonon scattering and with one isotope of each element, but is held at 0.24 W/(m K).", "By the fitted force constants, the lowest optical mode at Γ is 49 cm⁻¹, moving the atoms mostly along c, with 50% of its kinetic energy on Rb, 38% on Cu and 13% on O; and the lowest mode of the waves that double the cell, at q = (1/2, 1/2, 0), is 27 cm⁻¹, moving the atoms mostly along c, with 60% of its kinetic energy on Rb, 28% on Cu and 12% on O. Under 40 cm⁻¹ the fit can be off by tens of cm⁻¹, and can hide a weak instability. A mode can be low because its atoms are heavy, so these shares needn't show which atom is held most loosely.", "At 600 K its phonons are strongly damped. Heat then also shifts their frequencies, which is left out, and can change the value by a third or more.", "A separate calculation of its harmonic spectrum, by frozen waves, found no imaginary mode at its own wavevectors."]}, "run_times": {"this_property": ["Drawing of randomly displaced supercells: 1 s on 4 vCPUs (Intel Xeon).", "r²SCAN single point, 72 runs: from 9 s (48 atoms, 6 k-points) to 30 s (36 atoms, 36 k-points) on 16 vCPUs, summing to 19 min.", "r²SCAN single point, 8 runs (36 atoms): from 20 s (2×2×2 k-mesh) to 28 s (9 k-points) on 4 vCPUs (AMD EPYC), summing to 3.3 min.", "r²SCAN DFPT permittivity and Born charges with their ground state (12 atoms, 81 k-points, further k-points of its own for the field's response): 19 s on 16 vCPUs (AMD EPYC).", "phono3py and FourPhonon, phonon Boltzmann transport with three-phonon scattering and randomly sampled four-phonon processes, after a fit of force constants to given forces (12 atoms, 882 three-phonon q-points): 4.3 min on 16 vCPUs (AMD EPYC).", "Together these used 6.5 vCPU-hours."]}}